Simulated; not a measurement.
{"formula": "La3Ga2Al9", "space_group": "Immm", "property": "optical response and colour of a metal", "method": {"name": "r²SCAN", "program": "dft", "known_error": "In our tests on 21 metals, its reflectance near 633 nm missed the measured one by 4 percentage points in the median, but by 19 to 28 in copper, TiN and AuAl₂, and in an earlier test by 38 in VN."}, "notes": ["The spectrum is that of independent particles, without local fields or spin–orbit coupling. The free electrons' damping isn't calculated, but taken as 0.1 eV. The transitions between bands are smeared by 0.1 eV, and their lifetimes, which would smooth peaks and dips, are left out.", "A reflectance is a flat surface's at normal incidence, and the colour is that of its mirror reflection in daylight. They and ε are means over polarisations. The film is free-standing and has that mean ε, and the sunlight is AM1.5G. The sphere is far smaller than the wavelength, and a value for a range is a mean over photon energy.", "r²SCAN misplaces the f levels of La, so the transitions from or to them are unreliable.", "The lowest plasmon is taken as the first energy at which ε₁ rises through zero with an ε₂ under 2, or under 5 if that zero is sharp. The strongest peak of energy loss can lie far higher. Over 8 eV ε₁ often grazes zero, so the plasmon can be many eV wide, and another zero could have counted. Its energy hasn't been tested against measurement."], "values": {"unscreened_plasma_energy_of_free_electrons_eV": 3.99, "least_unscreened_plasma_energy_over_polarisations_eV": 3.75, "polarisation_of_plasmon_and_onset": "none, as they are those of the mean ε", "lowest_plasmon_eV": 13.62, "interband_onset_eV": null, "reflectance_percent": {"450 nm": 64, "550 nm": 63, "633 nm": 64, "650 nm": 64}, "permittivity_at_633_nm": {"ε1": -7.2, "ε2": 29}, "interband_ε2": {"0.5 eV": 94, "0.75 eV": 71, "1 eV": 56, "1.25 eV": 42, "1.5 eV": 34, "2 eV": 29, "3 eV": 17, "5 eV": 6.6}, "plasmonic_quality_−ε1/ε2_at_633_nm": 0.24, "colour_CIELAB": {"L*": 84, "a*": 1, "b*": 0, "C*": 1}, "sunlight_absorbed_by_an_opaque_piece_percent": 33, "daylight_through_a_10_nm_film_percent": 16, "width_of_hyperbolic_range_eV": 0.0, "absorption_of_a_small_sphere_in_water_um2_per_um3": {"400 to 700 nm": 11, "700 to 1350 nm": 3.7}, "mean_interband_ε2_from_800_to_2500_nm": 57}, "structure": {"cell": {"a": 4.481, "b": 10.078, "c": 13.006}, "sites": [["La", "2a", 0, 0, 0], ["La", "4i", 0, 0, 0.3176], ["Ga", "4h", 0, 0.2162, 0.5], ["Al", "2d", 0.5, 0, 0.5], ["Al", "8l", 0, 0.2722, 0.1396], ["Al", "8l", 0, 0.3677, 0.3364]], "relaxed_in": "r²SCAN", "starting_structure": "a calculated one from the Alexandria database"}, "ground_state": {"method": "r²SCAN", "program": "dft", "energy_above_hull_meV_per_atom": 48, "magnetic_order": "none"}, "notes_on_the_results": {"notes": ["The free electrons' plasma energy is 3.99 eV (4.1 along a, 3.7 along b and 4.1 along c). With the transitions between bands, the lowest plasmon lies at 13.62 eV, where the mean ε₁ rises through zero and ε₂, with the free electrons' part, is 0.13.", "The mean ε₂ of the transitions between bands is already over 1 at 0.3 eV, the lowest energy that is looked at, so no onset is given. A clear window, in which it stays under 1 just above the plasmon, is looked for only where the plasmon lies under 5 eV.", "The absorption of a small sphere of it in water has no strong, clear peak between 0.5 and 5 eV, but rises to 76 μm² per μm³ by 5 eV. The sphere's plasmon needs ε₁ near −3.5 and a small ε₂."]}, "run_times": {"this_property": ["r²SCAN single point with independent-particle optics (14 atoms, 288 k-points, 144-point k-mesh for the optics, 164 bands, k·p interpolation between the k-points): 44 s on 16 vCPUs (AMD EPYC)."]}}